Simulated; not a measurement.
{"formula": "MnCo2Al4", "space_group": "R-3m", "property": "plasma frequency and Fermi velocity", "method": {"name": "r²SCAN", "program": "The DFT code and BoltzTraP2 26.3.1", "known_error": "In our tests on 28 metals, its plasma frequencies missed the measured ones by 13% in the median and were mostly too high, most of all in the magnets Fe and FeSn, at 1.7 and 2.6 times the measured."}, "notes": ["BoltzTraP2 interpolated the bands from 130 irreducible k-points. The sums over the Fermi surface are at 300 K, without spin–orbit coupling. The plasma frequency is Drude's, unscreened. All electrons are taken to have one mean free path λ, which isn't calculated. Correlations that make electrons heavier are left out.", "These are the figures of the magnetic order that is given, and can change much with that order.", "The remaining notes are on the crystal's structure and ground state.", "r²SCAN puts the magnetic metals Cr, Fe and Co too low in energy beside many of their compounds, so one that has been made can seem unstable, most of all where that element is among its competing phases.", "r²SCAN can give a metal moments that are too large, or that the real one lacks, and can choose the wrong order."], "values": {"plasma_frequency_eV": 4.13, "rms_fermi_velocity_1e5_m_per_s": 5.17, "resistivity_times_mean_free_path_1e-16_ohm_m2": 15.5, "lowest_plasma_frequency_eV": 1.3, "highest_plasma_frequency_eV": 4.98, "resistivity_times_mean_free_path_along_best_axis_1e-16_ohm_m2": 10.8, "resistivity_times_mean_free_path_along_worst_axis_1e-16_ohm_m2": 141}, "structure": {"cell": {"a": 4.072, "c": 19.347}, "sites": [["Mn", "3a", 0, 0, 0], ["Co", "6c", 0, 0, 0.2584], ["Al", "6c", 0, 0, 0.1326], ["Al", "6c", 0, 0, 0.3897]], "relaxed_in": "r²SCAN", "starting_structure": "a calculated one from the Alexandria database"}, "ground_state": {"method": "r²SCAN", "program": "dft", "energy_above_hull_meV_per_atom": 21, "magnetic_order": "antiferromagnetic"}, "notes_on_the_results": {"notes": ["The plasma frequency is 4.98 eV in the ab plane and 1.30 along c, with a root mean square of 4.13.", "The resistivity times λ is 10.8 × 10⁻¹⁶ Ω m² in the ab plane and 141 along c, with a harmonic mean of 15.5."]}, "run_times": {"this_property": ["r²SCAN single point with band energies, 3 runs (14 atoms, 675 k-points, spin-polarised): from 11 s (bands at 49 k-points) to 24 s (bands at 320 k-points) on 16 vCPUs (AMD EPYC), summing to 52 s.", "BoltzTraP2, band interpolation and Boltzmann transport, 2 runs (14 atoms, 16 bands): 8 s (130 irreducible k-points) and 9 s (49 irreducible k-points) on 4 vCPUs (AMD EPYC).", "Together these used 15 vCPU-minutes."]}}